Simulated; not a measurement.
{"formula": "ScRhPdSn", "space_group": "F-43m", "property": "relaxed structure and formation energy", "method": {"name": "r²SCAN", "program": "dft", "known_error": "On alloys and other crystals with few anions or none in our tests, it missed measured formation enthalpies by 0.05 eV per atom and volumes by 1.5% on average. Its competing phases and elements may have used any of our builds. Put on one zero, their energies agreed within 0.13 meV per atom in nine of ten, but about one magnetic run in fifty ended in another state."}, "notes": ["A learned potential took the relaxation's first steps, and DFT finished it. No distortion of lower symmetry was looked for, except any that an order of spins or orbitals brings, so the crystal may be unstable against one.", "The values with spin–orbit coupling rest on a further run, with no atom moved. All the others leave it out.", "The hull is built from a list of measured and predicted phases of these elements, in the same method. Most of those were relaxed by a learned potential and then loosely by DFT, which in a few left the potential's cell as it was.", "In our tests the cohesive energies of 22 transition metals missed by 0.4 eV per atom on average, and a compound carries its elements' errors in proportion.", "The states at the Fermi level are averaged over about 0.1 eV.", "Our list of phases has no other structure of this formula, so none was compared.", "r²SCAN puts grey tin, the reference for Sn, about 0.1 eV per atom too far below white tin, the metal (against the real difference in Mehl et al., arXiv:2010.07168). So a metal's formation energy can be about 0.1 eV too high for each Sn atom, as our fit to measured intermetallics also finds, with a wide scatter. That changes its energy above the hull only where elemental Sn is a competing phase."], "structure": {"cell": {"a": 6.473}, "sites": [["Sc", "4a", 0, 0, 0], ["Rh", "4c", 0.25, 0.25, 0.25], ["Pd", "4d", 0.75, 0.75, 0.75], ["Sn", "4b", 0.5, 0.5, 0.5]], "relaxed_in": "r²SCAN", "before_relaxation": {"source": "a calculated one from the Alexandria database", "space_group": "F-43m", "cell": {"a": 6.517}, "sites": [["Sc", "4a", 0, 0, 0], ["Rh", "4c", 0.25, 0.25, 0.25], ["Pd", "4d", 0.75, 0.75, 0.75], ["Sn", "4b", 0.5, 0.5, 0.5]]}}, "values": {"formation_energy_eV_per_atom": -0.871, "energy_above_hull_meV_per_atom": 44, "cohesive_energy_eV_per_atom": 5.08, "band_gap_eV": 0.0, "states_at_fermi_level_per_eV_per_atom": 0.58, "unenhanced_sommerfeld_coefficient_mJ_per_K2_per_mol_of_atoms": 1.36, "density_g_per_cm3": 9.13, "volume_Å3_per_atom": 16.95, "magnetic_order": "none", "formation_energy_with_spin_orbit_eV_per_atom": -0.866, "band_gap_with_spin_orbit_eV": 0.0, "states_at_fermi_level_with_spin_orbit_per_eV_per_atom": 0.58, "dimensions_of_bonding": 3, "is_polar": false, "nearest_neighbours_Å": {"Rh–Sn": 2.8, "Sc–Pd": 2.8}, "neighbours": {"Sc": "4 Pd at 2.80 Å, 4 Rh at 2.80 Å and 6 Sn at 3.24 Å", "Rh": "4 Sn at 2.80 Å, 4 Sc at 2.80 Å and 6 Pd at 3.24 Å", "Pd": "4 Sc at 2.80 Å, 4 Sn at 2.80 Å and 6 Rh at 3.24 Å", "Sn": "4 Rh at 2.80 Å, 4 Pd at 2.80 Å and 6 Sc at 3.24 Å"}, "lowest_mixture_of_other_formulas": [{"formula": "ScPd2Sn", "space_group": "Fm-3m", "share_of_atoms": 0.5, "formation_energy_eV_per_atom": -0.888, "structure_is_from": "the Materials Project"}, {"formula": "ScRh2Sn", "space_group": "I4/mmm", "share_of_atoms": 0.5, "formation_energy_eV_per_atom": -0.942, "structure_is_from": "OQMD"}], "energy_above_that_mixture_meV_per_atom": 44}, "notes_on_the_results": {"notes": ["The formation energy is relative to hcp Sc (ferromagnetic in r²SCAN, unlike the real metal; the moments lower that metal by about 40 meV per Sc atom), fcc Rh, fcc Pd (ferromagnetic in r²SCAN, unlike the real metal; the moments lower that metal by about 10 meV per Pd atom) and grey Sn.", "No lower state came from starting with parallel or opposed spins. The first, coarse run had moments, which died in the relaxation."]}, "run_times": {"relaxation_and_ground_state": ["The learned potential PET-MAD, first guess at the structure, which DFT may not use (4 atoms): 16 s on 4 vCPUs (AMD EPYC).", "r²SCAN single point, 7 runs: from 5 s (4 atoms, 8×8×8 k-mesh, light settings) to 15 s (8 atoms, 256 k-points, spin-polarised, light settings) on 4 vCPUs, summing to 67 s.", "r²SCAN relaxation, 3 runs (4 atoms, 4 steps): from 12 s (8×8×8 k-mesh, spin-polarised) to 28 s (15×15×15 k-mesh) on 4 vCPUs, summing to 52 s.", "r²SCAN single point with band energies (4 atoms, 9×9×9 k-mesh, bands at 108 k-points): 13 s on 4 vCPUs (Intel Xeon).", "r²SCAN single point with density of states (4 atoms, 2,000 k-points): 13 s on 4 vCPUs (AMD EPYC).", "r²SCAN+SOC single point with density of states (4 atoms, 2,000 k-points): 17 s on 16 vCPUs (AMD EPYC).", "Together these used 15 vCPU-minutes."]}}